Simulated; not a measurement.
{"formula": "VCrNi6", "space_group": "Amm2", "property": "plasma frequency and Fermi velocity", "method": {"name": "r²SCAN", "program": "The DFT code and BoltzTraP2 26.3.1", "known_error": "In our tests on 28 metals, its plasma frequencies missed the measured ones by 13% in the median and were mostly too high, most of all in the magnets Fe and FeSn, at 1.7 and 2.6 times the measured."}, "notes": ["BoltzTraP2 interpolated the bands from 910 irreducible k-points. The sums over the Fermi surface are at 300 K, without spin–orbit coupling. The plasma frequency is Drude's, unscreened. All electrons are taken to have one mean free path λ, which isn't calculated. Correlations that make electrons heavier are left out.", "These are the figures of the magnetic order that is given, and can change much with that order.", "The remaining notes are on the crystal's structure and ground state.", "r²SCAN puts the magnetic metals Cr, Fe and Co too low in energy beside many of their compounds, so one that has been made can seem unstable, most of all where that element is among its competing phases.", "r²SCAN can give a metal moments that are too large, or that the real one lacks, and can choose the wrong order."], "values": {"plasma_frequency_eV": 3.09, "rms_fermi_velocity_1e5_m_per_s": 2.14, "resistivity_times_mean_free_path_1e-16_ohm_m2": 12.1, "lowest_plasma_frequency_eV": 2.87, "highest_plasma_frequency_eV": 3.32, "resistivity_times_mean_free_path_along_best_axis_1e-16_ohm_m2": 10.3, "resistivity_times_mean_free_path_along_worst_axis_1e-16_ohm_m2": 13.6, "spin_polarisation_of_current_percent": -12}, "structure": {"cell": {"a": 3.494, "b": 7.108, "c": 7.12}, "sites": [["V", "2a", 0, 0, 0], ["Cr", "2b", 0.5, 0, 0.2716], ["Ni", "2a", 0, 0, 0.5166], ["Ni", "2b", 0.5, 0, 0.7647], ["Ni", "4d", 0, 0.2499, 0.2611], ["Ni", "4e", 0.5, 0.2467, 0.0147]], "relaxed_in": "r²SCAN", "starting_structure": "a calculated one from the Alexandria database"}, "ground_state": {"method": "r²SCAN", "program": "dft", "energy_above_hull_meV_per_atom": 74, "magnetic_order": "ferrimagnetic"}, "notes_on_the_results": {"notes": ["The plasma frequency is 3.32 eV along a, 3.06 along c and 2.87 along b, with a root mean square of 3.09.", "The resistivity times λ is 10.3 × 10⁻¹⁶ Ω m² along a, 13.2 along c and 13.6 along b, with a harmonic mean of 12.1.", "The mean plasma frequency is 2.05 eV for the majority spin and 2.31 eV for the minority spin, which add in squares. In these sums the two spins have 0.37 and 0.51 states per eV and atom, with root-mean-square velocities of 2.18 and 2.10 × 10⁵ m/s. With one relaxation time, the current's spin polarisation is 12%, in favour of the minority spin."]}, "run_times": {"this_property": ["r²SCAN single point with band energies, 6 runs (8 atoms, 1,008 k-points, spin-polarised): from 29 s (bands at 455 k-points) to 54 s (bands at 320 k-points) on 16 vCPUs, summing to 4.1 min.", "BoltzTraP2, band interpolation and Boltzmann transport, 3 runs (8 atoms): from 6 s (16 bands, 142 irreducible k-points) to 12 s (17 bands, 910 irreducible k-points) on 4 vCPUs (AMD EPYC), summing to 24 s.", "Together these used 67 vCPU-minutes."]}}